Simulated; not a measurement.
{"formula": "Rb2CuBr3Cl", "space_group": "Immm", "property": "relaxed structure and formation energy", "method": {"name": "r²SCAN+rVV10", "program": "dft"}, "notes": ["A learned potential took the relaxation's first steps, and DFT finished it. No distortion of lower symmetry was looked for, except any that an order of spins or orbitals brings, so the crystal may be unstable against one.", "The hull is built from a list of measured and predicted phases of these elements, in the same method. Most of those were relaxed by a learned potential and then loosely by DFT, which in a few left the potential's cell as it was.", "In our tests the cohesive energies of 22 transition metals missed by 0.4 eV per atom on average, and a compound carries its elements' errors in proportion.", "The states at the Fermi level are averaged over about 0.1 eV.", "A label such as Br1 counts that element's sites, in the structure's order.", "The formation energy is relative to bcc Rb, fcc Cu, solid Br₂ and Cl₂ molecules.", "Our list of phases has no other structure of this formula, so none was compared.", "Without a U, r²SCAN+rVV10 can turn an insulating oxide or halide with moments into a metal.", "r²SCAN+rVV10 can give a metal moments that are too large, or that the real one lacks, and can choose the wrong order."], "caution": "Some of these results are doubtful; see the notes after them.", "structure": {"cell": {"a": 4.952, "b": 5.106, "c": 16.519}, "sites": [["Rb", "4i", 0, 0, 0.3609], ["Cu", "2a", 0, 0, 0], ["Br", "2d", 0.5, 0, 0.5], ["Br", "4i", 0, 0, 0.1544], ["Cl", "2b", 0, 0.5, 0.5]], "relaxed_in": "r²SCAN+rVV10", "before_relaxation": {"source": "a calculated one from the Alexandria database", "space_group": "Immm", "cell": {"a": 5.122, "b": 5.215, "c": 16.865}, "sites": [["Rb", "4i", 0, 0, 0.3627], ["Cu", "2a", 0, 0, 0], ["Br", "2d", 0.5, 0, 0.5], ["Br", "4i", 0, 0, 0.1514], ["Cl", "2b", 0, 0.5, 0.5]]}}, "values": {"formation_energy_eV_per_atom": -1.411, "energy_above_hull_meV_per_atom": 21, "cohesive_energy_eV_per_atom": 3.06, "band_gap_eV": 0.0, "states_at_fermi_level_per_eV_per_atom": 0.18, "unenhanced_sommerfeld_coefficient_mJ_per_K2_per_mol_of_atoms": 0.43, "density_g_per_cm3": 4.05, "volume_Å3_per_atom": 29.83, "magnetic_order": "ferromagnetic", "kind_of_order_is_decided_in_this_method": false, "net_moment_μB_per_formula_unit": 0.87, "dimensions_of_bonding": 3, "is_polar": false, "nearest_neighbours_Å": {"Cu–Cl": 2.48, "Cu–Br": 2.55, "Rb–Br": 3.38}, "neighbours": {"Rb": "7 Br (2 at 3.38, 1 at 3.41 and 4 at 3.57 Å) and 2 Cl at 3.43 Å", "Cu": "2 Cl at 2.48 Å and 4 Br at 2.55 Å [CuCl₂Br₄ octahedron]", "Br1": "2 Cu at 2.55 Å (180° apart) and 4 Rb at 3.38 Å", "Br2": "1 Cu at 2.55 Å and 5 Rb (1 at 3.41 and 4 at 3.57 Å)", "Cl": "2 Cu at 2.48 Å (180° apart) and 4 Rb at 3.43 Å"}, "lowest_mixture_of_other_formulas": [{"formula": "Rb2CuBr2Cl2", "space_group": "Cmce", "share_of_atoms": 0.5, "formation_energy_eV_per_atom": -1.53, "structure_is_from": "the Materials Project"}, {"formula": "RbCuBr3", "space_group": "I4/mcm", "share_of_atoms": 0.357, "formation_energy_eV_per_atom": -1.071, "structure_is_from": "OQMD"}, {"formula": "RbBr", "space_group": "Pm-3m", "share_of_atoms": 0.143, "formation_energy_eV_per_atom": -1.985, "structure_is_from": "the Materials Project"}], "energy_above_that_mixture_meV_per_atom": 21}, "notes_on_the_results": {"notes": ["Through its 4 Br and 2 Cl, Cu shares corners with 4 Cu (Cu–Cl/Br–Cu 180°). That count leaves out Rb.", "The RbBr in the mixture lies 3 meV per atom below its usual form, which is in space group Fm-3m (COD 9009737).", "The magnetic order is undecided, since the lowest states are too close to rank with confidence.", "Its electrons could fill whole bands, but these overlap the next by at least 1.25 eV."], "on_the_method": {"known_error": "On compounds with a large volume per atom in our tests, it missed measured formation enthalpies by 0.06 eV per atom and volumes by 1.7% on average. Its competing phases and elements may have used any of our builds. Put on one zero, their energies agreed within 0.13 meV per atom in nine of ten, but about one magnetic run in fifty ended in another state."}}, "run_times": {"relaxation_and_ground_state": ["The learned potential PET-MAD, first guess at the structure, which DFT may not use (7 atoms): 11 s on 4 vCPUs (Intel Xeon).", "r²SCAN+rVV10 single point, 6 runs (7 atoms): from 12 s (48 k-points, spin-polarised) to 27 s (196 k-points, spin-polarised, light settings) on 4 vCPUs (Intel Xeon), summing to 1.9 min.", "r²SCAN+rVV10 single point, 10 runs (spin-polarised): from 7 s (14 atoms, 64 k-points, light settings) to 51 s (14 atoms, 288 k-points) on 16 vCPUs, summing to 3.4 min.", "r²SCAN+rVV10 relaxation (7 atoms, 240 k-points, spin-polarised, 5 steps): 17 s on 16 vCPUs (Intel Xeon).", "r²SCAN+rVV10 single point with band energies, 2 runs (7 atoms, 576 k-points, spin-polarised): 21 s (bands at 184 k-points) and 21 s (bands at 18 k-points) on 16 vCPUs (Intel Xeon).", "Together these used 79 vCPU-minutes."]}}